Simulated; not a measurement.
{"film": "amorphous Ga–Zn oxide (Ga:Zn = 1:5)", "defect": "one added H", "series": "Added H atoms in amorphous Ga–Zn oxide (Ga:Zn = 1:5), from site to site", "method": "Plane-wave PAW DFT in our DFT code, at the one k-point (¼, ¼, ¼) and at the film's own fixed lattice. r²SCAN found the structures, with the middle of a smooth cutoff at 330 eV in the searches and then at 540 eV. HSE06, DD-PBE0 and HISS are single points at those structures, at 510 eV. DD-PBE0 has 1/ε∞ = 0.288 of exact exchange, by the film's calculated ε∞, and HISS is a double range-separated hybrid. An even number of electrons was relaxed without spin, and then tested for a lower magnetic state in r²SCAN, but in the hybrids only at saddles with a narrow gap. \"HSE06, relaxed\" is no single point, but has each structure converged again in HSE06. At each charge DFT relaxed starting structures about the site, and for a full shell that stayed there a learned potential proposed more. The lowest form at the site was taken, which needn't be the lowest in the cell. Where hops were searched, it then settled, step by step, into any lower minimum that it reaches with its electrons kept, either over less than 0.2 eV or, if that minimum is no hop away, by a way no higher than its lowest hop. Values are for the settled form unless they say otherwise. H was searched throughout one sphere, of radius 3.5 Å about an O, so its forms lie at different places. At +1 it's a hydroxyl. At −1 it was searched as H⁻ on metal, and separately as a hydroxyl beside two electrons that metals trap within 4.2 Å of the H, and a level takes the lower of those in each method unless it says otherwise. That second search mostly began by drawing two metals together as the O between them made way. It had no learned potential, hops or settling, so how fast its form arises is unknown, and charge 0 wasn't started from it. A formation energy has the Fermi level at the conduction edge, counts O from ½O₂ and H from ½H₂ at rest, and has Kumagai and Oba's correction for a charge's images. A level (q/q′) is the Fermi level at which those charges tie. Levels are counted from the same method's conduction edge in the perfect cell, with its atoms at rest, so a negative one is in the gap and a positive one in the band. That edge is at Γ, from a 2×2×2 mesh. Electrons that spread over more than a quarter of the atoms are the band's, and give no value. Atoms' shares and charges, lengths and harmonic wavenumbers are r²SCAN's. A free energy adds the ideal gas and three modes for each atom that comes or goes, and no other change in the film's vibrations or edges. To see whether the glass itself had relaxed, each full shell's form was undone, with any missing O put back in the best of up to 25 holes. A form one hop away wasn't, and may include such a gain. It's the end of one of the lowest few hops, and others may end lower. In, Ga and Zn count as bonded to O within 2.65, 2.35 and 2.5 Å, and to H within 2.45, 2.2 and 2.25. A bond to O is broken or made if it passes that by 0.15 Å on both sides. Coordinates are in Å from the O, the vacant site, the H or the middle of two H.", "film's_making": "The film is modelled by 7 cubic, periodic and stoichiometric cells of 150 atoms, with no surface and no hydrogen of their own. A learned potential cooled each from a melt, at 30 K/ps from 1,900 to 700 K, at no pressure. Most compositions were cooled more slowly, but those like this one then tend to crystallise. 1 more of this film's cells was dropped for beginning to crystallise. r²SCAN relaxed the cells to zero pressure, though a cube keeps a shear stress of about 1 GPa, and aged them: it put a vacancy (neutral, and +2) or a proton at each O, or a hydride beside each metal atom, relaxed, undid that and relaxed again, and kept any form that was over 0.04 eV lower with no O–O or metal–metal bond. A wider search can still find lower ones. A sputtered or ALD film isn't made so, and its structure may differ.", "known_errors": "At 34 sites r²SCAN's search was repeated with twice the effort and another seed. Of their 60 forms, 49 kept their energy within 0.05 eV. Seven came out lower, by up to 0.4 eV (about 30% of r²SCAN's gap), and four higher, by up to 0.75. Forms in five compositions were relaxed again in cells eight times as large, in r²SCAN at the lower cutoff and with no new search. Some bare vacancies then gave their electrons to the band, and fell by 0.4 to 1.5 eV (30% of r²SCAN's gap or more), so the small cell can hold forms that a film wouldn't. They were all three neutral ones whose filled level lay within 0.3 eV of the conduction edge, three of 13 from there to 0.7, and seven of nine at +1 within 0.6, but none of 13 deeper forms. With electrons kept at the defect, 39 levels moved by 0.05 eV (root mean square; 4% of that gap), and 81 formation energies by 0.06, but 20 others, in which more than five atoms move over 0.5 Å, by 0.18 (15%). At the same structures, 16 r²SCAN levels differed in VASP by 0.04 eV, and 40 formation energies by 0.07 (root mean squares; 3 and 5% of the gap). From each method's conduction edge, 29 levels lay on average 0.57 eV higher in r²SCAN than in the RPA with G₀W₀'s edge, and 0.40 higher in HSE06 (19 and 14% of G₀W₀'s gap). DD-PBE0's and HISS's differed from the RPA's by 2 and 5% of it (root mean squares), though their gaps are 17% wider. Those tests were made before the hydroxyl was searched at −1. With about twice the starts its energy stayed within 0.05 eV at 17 of 24 sites, fell at six, by up to 0.3 eV (about 25% of r²SCAN's gap), and rose at one, by 0.4. A site then also starts from the whole cell's other minima, which lowered about one in eight, by a median of 0.3 eV and up to 1.2. Others may be missed by as much. In cells eight times as large, 20 forms with two electrons trapped beside one H were relaxed again too. Five of the nine whose filled level lay over r²SCAN's conduction edge or within 0.3 eV of it gave them to the band, but none of 11 deeper ones. With their electrons kept, their levels moved by 0.05 eV (root mean square; 3% of r²SCAN's gap). With the hydroxyl, 13 r²SCAN levels differed in VASP by 0.02 eV (2% of the gap), and 11 lay on average 0.57 eV over the RPA's, HSE06's 0.36 over, DD-PBE0's 0.04 under and HISS's 0.06 over (19, 12, 1 and 2% of G₀W₀'s gap). The correction for images puts its whole charge at the H, which by a model of two point charges lowers its level by about 0.02 eV.", "lab_check": "We found no measured thermodynamic level or formation energy of this defect in an amorphous film, so those and their trends with composition are unchecked. r²SCAN and HSE06 make H a shallow donor in crystalline ZnO, In₂O₃ and β-Ga₂O₃, as H or muonium is observed to be, while DD-PBE0 and HISS put its (+1/−1) level 0.3 eV under β-Ga₂O₃'s conduction edge. In dense amorphous InGaZnO₄ each method makes the lowest H⁺ stabler than the lowest H⁻ up to the conduction edge, in all eight cells, and in HSE06 no neutral atom was stable at any of 58 sites, as measured carriers and muons imply. A hydroxyl beside two trapped electrons, which was searched after that check, is stabler than the cell's lowest H⁺ at the edge in one of them in DD-PBE0 and HISS, and in none in r²SCAN or HSE06. With no bar set, H⁻'s filled level there (at the 50 or so sites where it stood out from the valence band) was on average 27% shallower in HSE06 than a measured state that grows with H but may be OH's, and 3 to 6% deeper in HISS and DD-PBE0. Five of hydrogen's harmonic wavenumbers in crystalline ZnO and In₂O₃ were 5.3% from measured ones in r²SCAN (root mean square, with the stretches' anharmonicity taken out), which just misses our bar of 5%. HSE06's gap of amorphous InGaZnO₄ is 21% under measured ones, and DD-PBE0's and HISS's are 8 to 9% over.", "cell": {"atoms": "Ga12 Zn60 O78", "side_Å": 12.29, "film's_density_g/cm³": 5.27}, "site": "cell 7, site 131, an O that was chosen at random, apart from its cell's others", "cell's_gap_eV": {"r²SCAN": 1.29, "HSE06": 2.47, "DD-PBE0": 3.54, "HISS": 3.37, "HSE06, relaxed": 2.52}, "calculated_static_permittivity_in_the_correction": 11.1, "charges": [{"charge": "+1", "starting_structures": "56, of which 15 went to another place or bonding", "hydrogen_is": "a hydroxyl", "hydrogen": [{"nearest_O_Å": 1.003, "next_O_Å": 1.69, "between_those_O_Å": 2.67, "nearest_O's_metals": "Zn at 1.92 Å (4 O), Zn at 2.08 Å (5 O), Zn at 2.09 Å (4 O)", "Bader_charge_e": 0.63}], "from_the_chosen_site_Å": 3.69, "film's_change": {"furthest_move": "Zn by 1.64 Å", "move_over_0.5_Å": "1 Zn", "bonds_broken": "3 Zn–O", "bonds_made": "1 Zn–O"}, "atoms_within_3.5_Å_xyz": "H 0.00 0.00 0.00; O -0.07 1.00 -0.05; O -0.12 -1.67 -0.25; Zn -2.12 1.27 -0.18; Zn 0.88 2.05 1.25; Zn -1.62 -1.49 -1.45; Zn 1.12 1.87 -1.53; Zn 1.62 -2.01 -0.83; O -2.04 0.44 2.03; O -2.13 0.35 -1.95; O 2.61 0.61 -1.43; Zn -0.69 -0.39 3.09; Zn -0.71 -3.13 0.95; O 2.07 -1.13 2.50", "H's_wavenumbers_cm⁻¹": [2979, 1130, 1039], "formation_energy_eV": {"r²SCAN": -0.62, "HSE06": -0.37, "DD-PBE0": 0.08, "HISS": 0.0, "HSE06, relaxed": -0.36}, "of_which_the_images'_correction_in_r²SCAN_eV": 0.12, "to_add_for_a_free_energy_eV": {"for its H, against 0.05 bar of H₂": {"100 °C": 0.44}}}, {"charge": "0", "searched_without": "any start from the hydroxyl beside trapped electrons, which with one electron may be a form too, and the lowest", "starting_structures": "2, of which 1 trapped their charge elsewhere in the film and 1 gave electrons to the conduction band", "no_form": "r²SCAN found none here, and the hybrids weren't tried."}, {"charge": "−1", "searched_as": "H⁻ on metal", "starting_structures": "45, of which 6 went to another place or bonding and 2 gave electrons to the conduction band", "hydrogen_is": "H on metal", "hydrogen": [{"nearest_O_Å": 2.458, "its_metals": "Zn at 1.61 Å (3 O), Ga at 1.72 Å (4 O)", "Bader_charge_e": -0.44}], "from_the_chosen_site_Å": 2.44, "film's_change": {"furthest_move": "O by 0.96 Å", "move_over_0.5_Å": "3 O", "bonds_broken": "1 Zn–O", "bonds_made": "2 Zn–O"}, "atoms_within_3.5_Å_xyz": "H 0.00 0.00 0.00; Zn -1.60 0.05 -0.13; Ga 0.94 -0.93 1.09; O 0.50 -2.40 -0.10; O 2.47 0.07 0.77; O 0.26 -0.11 2.65; O 0.99 2.48 0.00; O -1.98 1.95 0.18; O -2.50 -0.97 1.35; O -2.31 0.03 -1.94; Ga -0.64 2.90 0.86; Zn -1.64 -0.20 2.79; Zn 0.33 -2.67 -2.00; Ga 2.68 1.95 0.61", "H's_wavenumbers_cm⁻¹": [1788, 992, 665], "highest_filled_Kohn–Sham_level_with_over_8%_on_H,_where_near_or_over_the_valence_edge_eV": {"DD-PBE0": -3.38, "HISS": -3.18, "HSE06, relaxed": -2.34}, "formation_energy_eV": {"r²SCAN": 0.78, "HSE06": 0.57, "DD-PBE0": 0.09, "HISS": 0.11, "HSE06, relaxed": 0.56}, "of_which_the_images'_correction_in_r²SCAN_eV": 0.13, "to_add_for_a_free_energy_eV": {"for its H, against 0.05 bar of H₂": {"100 °C": 0.33}}}, {"charge": "−1", "searched_as": "a hydroxyl beside two trapped electrons", "starting_structures": "84, of which 26 gave electrons to the conduction band, 10 went to another place or bonding and 6 trapped their charge elsewhere in the film", "hydrogen_is": "a hydroxyl", "hydrogen": [{"nearest_O_Å": 0.971, "next_O_Å": 2.17, "between_those_O_Å": 3.09, "nearest_O's_metals": "Ga at 1.87 Å (4 O), Zn at 2.16 Å (5 O)", "Bader_charge_e": 0.58}], "trapped_electrons": {"of_the_highest_filled_level": "Ga with 3 O has 16% (and gains 0.62 e), Ga with 3 O has 16% (and gains 0.58 e)", "closest_of_those_metals": "Ga–Ga at 2.41 Å, against 3.15 in the perfect film"}, "from_the_chosen_site_Å": 3.05, "film's_change": {"furthest_move": "O by 1.82 Å", "move_over_0.5_Å": "2 O and 1 Ga", "bonds_broken": "2 Ga–O", "bonds_made": "3 Zn–O"}, "atoms_within_3.5_Å_xyz": "H 0.00 0.00 0.00; O 0.06 -0.72 -0.65; O 0.65 1.53 1.38; Ga 1.33 -1.93 0.01; Zn -1.46 -2.20 -0.22; Zn -1.13 2.19 1.07; Ga 2.31 1.33 0.60; O 1.33 -1.59 1.82; O -1.70 -1.78 1.70; O -2.44 -0.89 -1.68; O -2.72 1.24 0.85; O 0.25 -3.38 -0.11; Ga -3.39 0.15 -0.46; Ga -0.25 -2.03 2.75; Ga 3.19 0.09 -1.27", "H's_wavenumbers_cm⁻¹": [3637, 931, 664], "trapped_electrons'_Kohn–Sham_level_eV": {"r²SCAN": -0.65, "HSE06": -1.47, "DD-PBE0": -2.46, "HISS": -2.14, "HSE06, relaxed": -1.47}, "formation_energy_eV": {"r²SCAN": 0.69, "HSE06": 0.47, "DD-PBE0": 0.02, "HISS": 0.13, "HSE06, relaxed": 0.45}, "of_which_the_images'_correction_in_r²SCAN_eV": 0.11, "to_add_for_a_free_energy_eV": {"for its H, against 0.05 bar of H₂": {"100 °C": 0.44}}, "relaxed_at_+1,_in_r²SCAN_at_the_lower_cutoff": {"over_the_form_given_at_+1_eV": 0.38, "film's_furthest_atom_from_its_first_place_Å": 0.79}}], "level_(+1/−1)_from_the_conduction_edge_eV": {"r²SCAN": 0.66, "HSE06": 0.42, "DD-PBE0": -0.03, "HISS": 0.06, "HSE06, relaxed": 0.4}, "that_level_with_each_form_at_−1_eV": {"searched as H⁻ on metal": {"r²SCAN": 0.7, "HSE06": 0.47, "DD-PBE0": 0.01, "HISS": 0.06, "HSE06, relaxed": 0.46}, "searched as a hydroxyl beside two trapped electrons": {"r²SCAN": 0.66, "HSE06": 0.42, "DD-PBE0": -0.03, "HISS": 0.07, "HSE06, relaxed": 0.4}}, "stable_charge_at_the_conduction_edge,_before_any_hop": {"r²SCAN": "+1", "HSE06": "+1", "DD-PBE0": "−1", "HISS": "+1", "HSE06, relaxed": "+1"}, "those_methods_agree_on_it": false, "notes": ["At charge +1, it settled outside the places or the bonding that were searched, and the values are for where it went.", "At charge +1, the film doesn't go back once the defect is undone, but in r²SCAN stays 0.53 eV over where it began."], "note_on_the_runs": "A run of rough relaxations has up to four, with the time of all and the steps of the longest.", "run_times": ["rough r²SCAN relaxations of a search, in our DFT code, 55 runs (150 to 151 atoms): 106 to 1,525 s each on 4 vCPUs (AMD EPYC, Intel Xeon).", "relaxations with a learned potential, and not DFT, 2 runs (151 atoms): 4 to 5 s each on one shared H100.", "r²SCAN relaxation and single point, in our DFT code, 4 runs (150 to 151 atoms): 148 to 852 s each on 8 vCPUs (AMD EPYC, Intel Xeon).", "single points in HSE06, DD-PBE0, HISS, with the search for lower states, in our DFT code, 3 runs (151 atoms): 889 to 994 s each on 16 vCPUs (Intel Xeon 6975P-C).", "HSE06 relaxation and single point, in our DFT code, 3 runs (151 atoms): 483 to 680 s each on 16 vCPUs (Intel Xeon 6975P-C).", "r²SCAN force constants by finite differences, in our DFT code, 3 runs (151 atoms): 282 to 838 s each on 8 vCPUs (AMD EPYC, Intel Xeon).", "the molecule H₂ in each method, in our DFT code (2 atoms): 46 s on one H200.", "rough r²SCAN relaxations of a search, in our DFT code (150 atoms): 8 s on one H200.", "r²SCAN relaxation and single point, in our DFT code (150 atoms): 10 s on one H200.", "single points in HSE06, DD-PBE0, HISS, with the search for lower states, in our DFT code (150 atoms): 32 s on one H200.", "HSE06 relaxation and single point, in our DFT code (150 atoms): 17 s on one H200.", "single points in r²SCAN, HSE06, DD-PBE0, HISS, with the search for lower states, in our DFT code (150 atoms): 103 s on one H200.", "single points in HSE06, with the search for lower states, in our DFT code (150 atoms): 28 s on one H200."]}